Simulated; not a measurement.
{"series": "Core levels after adsorption of ethyl compounds, EtX, on bare monoclinic ZrO₂(-111)", "what_changes": "the head group X", "about": "These values are gathered from the members' own records, and the series may have further members that aren't given here. A pair of members is compared in the methods that have both. The methods disagree on it if two put it in opposite orders, each by more than any stated margin, and it's otherwise too close to tell if one is within that margin. Signs are counted likewise. A percentage is null where the mean size is within the margin. Agreement between methods doesn't show that they're right.", "quantities": [{"quantity": "O 1s binding energy from the clean face's vacuum level, in eV", "methods_and_checks": ["Plane-wave PAW DFT in VASP 6.6.1, as the difference of total energies with and without a core hole, corrected on a surface for the hole's periodic images. Each functional takes the same structure, which r²SCAN+rVV10 in our DFT code relaxed, mostly from a learned potential's proposal. Each element's binding energies are tied to one measured line, so the functionals' agreement on their size shows little, and it's their changes between members that test them. The runs have a frozen core, and on our test molecules r²SCAN's 2p shifts of Al, Si, P and S were on average 6 to 7% larger than all-electron PySCF's, by up to 0.6 eV, and some metals' were off by as large a share or more. A small shift whose initial- and final-state parts nearly cancel can be off by a larger one. A member with unlike atoms of an element gives the sort that its note names. Unless the quantity names an element, that atom can be of another element from one member to the next, as the one that binds comes first. Outside metals each face has its own zero, its vacuum level, so a change of binding energy between faces includes that of their potentials, and spectra wouldn't show it as it stands. Members can differ in their site and coverage, and their own records have the known errors."], "members": [{"member": "EtOH", "note": "1s of O in EtOH, bonded to H and C, and to Zr of the surface; its sort is unchecked against measurements", "r²SCAN": 537.7, "HSE06": 537.7, "PBEsol": 537.75}, {"member": "EtCOOH", "note": "1s of O in EtCOOH, bonded to C, and to Zr of the surface; its sort is unchecked against measurements", "r²SCAN": 536.17, "HSE06": 536.13, "PBEsol": 536.28}], "agreement": {"margin": 0.1, "all methods": {"on_each_member's_sign": {"agree": 2, "disagree": 0}, "on_each_pair's_order": {"agree": 1, "disagree": 0}}, "HSE06 against r²SCAN": {"on_each_member's_sign": {"agree": 2, "disagree": 0}, "on_each_pair's_order": {"agree": 1, "disagree": 0}, "mean_difference": -0.02, "mean_absolute_difference_as_percent_of_the_mean_size": 0.0, "mean_absolute_difference_in_changes_between_members_as_percent_of_their_mean_size": 2.6}, "PBEsol against r²SCAN": {"on_each_member's_sign": {"agree": 2, "disagree": 0}, "on_each_pair's_order": {"agree": 1, "disagree": 0}, "mean_difference": 0.08, "mean_absolute_difference_as_percent_of_the_mean_size": 0.0, "mean_absolute_difference_in_changes_between_members_as_percent_of_their_mean_size": 3.9}}}, {"quantity": "shift of the named atom's line from the free molecule's, in eV", "methods_and_checks": ["Plane-wave PAW DFT in VASP 6.6.1, as the difference of total energies with and without a core hole, corrected on a surface for the hole's periodic images. Each functional takes the same structure, which r²SCAN+rVV10 in our DFT code relaxed, mostly from a learned potential's proposal. Each element's binding energies are tied to one measured line, so the functionals' agreement on their size shows little, and it's their changes between members that test them. The runs have a frozen core, and on our test molecules r²SCAN's 2p shifts of Al, Si, P and S were on average 6 to 7% larger than all-electron PySCF's, by up to 0.6 eV, and some metals' were off by as large a share or more. A small shift whose initial- and final-state parts nearly cancel can be off by a larger one. A member with unlike atoms of an element gives the sort that its note names. Unless the quantity names an element, that atom can be of another element from one member to the next, as the one that binds comes first. Outside metals each face has its own zero, its vacuum level, so a change of binding energy between faces includes that of their potentials, and spectra wouldn't show it as it stands. Members can differ in their site and coverage, and their own records have the known errors."], "members": [{"member": "EtOH", "note": "1s of O in EtOH, bonded to H and C, and to Zr of the surface; counted from free EtOH's O bonded to H and C; its sort is unchecked against measurements", "r²SCAN": -1.07, "HSE06": -1.06, "PBEsol": -1.08}, {"member": "EtSH", "note": "2p3/2 of S in EtSH, bonded to H and C, and to Zr of the surface; counted from free EtSH's S bonded to H and C; its sort is unchecked against measurements", "r²SCAN": -0.87, "HSE06": -0.82, "PBEsol": -0.9}, {"member": "EtCOOH", "note": "1s of O in EtCOOH, bonded to C, and to Zr of the surface; counted from free EtCOOH's O bonded to C; its sort is unchecked against measurements", "HSE06": -1.93, "PBEsol": -1.84}]}, {"quantity": "C 1s binding energy from the clean face's vacuum level, in eV", "methods_and_checks": ["Plane-wave PAW DFT in VASP 6.6.1, as the difference of total energies with and without a core hole, corrected on a surface for the hole's periodic images. Each functional takes the same structure, which r²SCAN+rVV10 in our DFT code relaxed, mostly from a learned potential's proposal. Each element's binding energies are tied to one measured line, so the functionals' agreement on their size shows little, and it's their changes between members that test them. The runs have a frozen core, and on our test molecules r²SCAN's 2p shifts of Al, Si, P and S were on average 6 to 7% larger than all-electron PySCF's, by up to 0.6 eV, and some metals' were off by as large a share or more. A small shift whose initial- and final-state parts nearly cancel can be off by a larger one. A member with unlike atoms of an element gives the sort that its note names. Unless the quantity names an element, that atom can be of another element from one member to the next, as the one that binds comes first. Outside metals each face has its own zero, its vacuum level, so a change of binding energy between faces includes that of their potentials, and spectra wouldn't show it as it stands. Members can differ in their site and coverage, and their own records have the known errors."], "members": [{"member": "EtOH", "note": "1s of C in EtOH, bonded to 2 H, O and C; its sort is unchecked against measurements", "r²SCAN": 291.82, "HSE06": 291.88, "PBEsol": 291.77}, {"member": "EtSH", "note": "1s of C in EtSH, bonded to 2 H, C and S; its sort is unchecked against measurements", "r²SCAN": 290.87, "HSE06": 290.93, "PBEsol": 290.83}, {"member": "EtCOOH", "note": "1s of C in EtCOOH, bonded to 2 O and C, and to O of the surface; its sort is unchecked against measurements", "r²SCAN": 294.07, "HSE06": 294.27, "PBEsol": 294.02}], "agreement": {"margin": 0.1, "all methods": {"on_each_member's_sign": {"agree": 3, "disagree": 0}, "on_each_pair's_order": {"agree": 3, "disagree": 0}}, "HSE06 against r²SCAN": {"on_each_member's_sign": {"agree": 3, "disagree": 0}, "on_each_pair's_order": {"agree": 3, "disagree": 0}, "mean_difference": 0.107, "mean_absolute_difference_as_percent_of_the_mean_size": 0.0, "mean_absolute_difference_in_changes_between_members_as_percent_of_their_mean_size": 4.4}, "PBEsol against r²SCAN": {"on_each_member's_sign": {"agree": 3, "disagree": 0}, "on_each_pair's_order": {"agree": 3, "disagree": 0}, "mean_difference": -0.0467, "mean_absolute_difference_as_percent_of_the_mean_size": 0.0, "mean_absolute_difference_in_changes_between_members_as_percent_of_their_mean_size": 0.3}}}, {"quantity": "shift from the substrate's own line, of a surface atom that the species has changed, in eV", "methods_and_checks": ["Plane-wave PAW DFT in VASP 6.6.1, as the difference of total energies with and without a core hole, corrected on a surface for the hole's periodic images. Each functional takes the same structure, which r²SCAN+rVV10 in our DFT code relaxed, mostly from a learned potential's proposal. Each element's binding energies are tied to one measured line, so the functionals' agreement on their size shows little, and it's their changes between members that test them. The runs have a frozen core, and on our test molecules r²SCAN's 2p shifts of Al, Si, P and S were on average 6 to 7% larger than all-electron PySCF's, by up to 0.6 eV, and some metals' were off by as large a share or more. A small shift whose initial- and final-state parts nearly cancel can be off by a larger one. A member with unlike atoms of an element gives the sort that its note names. Unless the quantity names an element, that atom can be of another element from one member to the next, as the one that binds comes first. Outside metals each face has its own zero, its vacuum level, so a change of binding energy between faces includes that of their potentials, and spectra wouldn't show it as it stands. Members can differ in their site and coverage, and their own records have the known errors."], "members": [{"member": "EtOH", "note": "3d5/2 of surface Zr bonded to 6 O, and to O of the species; its sort is unchecked against measurements", "r²SCAN": 0.05, "HSE06": 0.07, "PBEsol": 0.04}, {"member": "EtSH", "note": "3d5/2 of surface Zr bonded to 6 O, and to S of the species; its sort is unchecked against measurements", "r²SCAN": 0.09, "HSE06": 0.1, "PBEsol": 0.07}, {"member": "EtCOOH", "note": "3d5/2 of surface Zr bonded to 5 O, and to O of the species; its sort is unchecked against measurements", "r²SCAN": -0.11, "HSE06": -0.1, "PBEsol": -0.11}], "agreement": {"margin": 0.1, "all methods": {"on_each_member's_sign": {"agree": 0, "disagree": 0, "too_close_to_tell": 3}, "on_each_pair's_order": {"agree": 2, "disagree": 0, "too_close_to_tell": 1}}, "HSE06 against r²SCAN": {"on_each_member's_sign": {"agree": 0, "disagree": 0, "too_close_to_tell": 3}, "on_each_pair's_order": {"agree": 2, "disagree": 0, "too_close_to_tell": 1}, "mean_difference": 0.0133, "mean_absolute_difference_as_percent_of_the_mean_size": null, "mean_absolute_difference_in_changes_between_members_as_percent_of_their_mean_size": 5.0}, "PBEsol against r²SCAN": {"on_each_member's_sign": {"agree": 1, "disagree": 0, "too_close_to_tell": 2}, "on_each_pair's_order": {"agree": 2, "disagree": 0, "too_close_to_tell": 1}, "mean_difference": -0.01, "mean_absolute_difference_as_percent_of_the_mean_size": null, "mean_absolute_difference_in_changes_between_members_as_percent_of_their_mean_size": 10.0}}}]}